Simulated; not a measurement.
{"formula": "Bi2TeSe2", "space_group": "R-3m", "property": "refractive index and optical absorption", "method": {"name": "r²SCAN+rVV10 by independent particles, moved to HSE06's gap, without excitons, local fields, phonons or spin–orbit coupling", "program": "dft", "known_error": "In our test on PbTe, whose gap spin–orbit coupling nearly closes, this method falsely made it a solar cell of 28% efficiency."}, "notes": ["Local fields would lower the index and the absorption most for light polarised perpendicular to its layers. In our tests on four layered semiconductors, that index less the one within the layers was 0.2 to 0.6 too high, so a large birefringence may be half the real one, and a small one many times too small or of the wrong sign. If p, d or f levels of Bi and Te form a band edge, spin–orbit coupling mixes them, which can brighten a weak or forbidden transition, though not one that parity forbids.", "The onsets share the error of HSE06's gap. In our tests on 56 compounds of Tl, Pb or Bi, HSE06 without spin–orbit coupling missed the measured gap by 0.5 eV on average, and was usually too wide.", "The remaining notes are on the crystal's structure and ground state.", "The ground state's two gaps alone don't show whether spin–orbit coupling has inverted the bands.", "Without spin–orbit coupling, the gap in r²SCAN+rVV10 of a compound of Pb, Bi or Po can be far wider than the real one, as it is in PbTe and Bi₂Te₃.", "With spin–orbit coupling a gap in r²SCAN+rVV10 is usually too narrow, unless the bands are inverted, so it needn't be nearer the real one than the gap without."], "caution": "Some of these results are doubtful; see the notes after them.", "structure": {"cell": {"a": 4.235, "c": 29.878}, "sites": [["Bi", "6c", 0, 0, 0.4043], ["Te", "3a", 0, 0, 0], ["Se", "6c", 0, 0, 0.2122]], "relaxed_in": "r²SCAN+rVV10", "starting_structure": "a calculated one from the Materials Project"}, "values": {"refractive_index_at_long_wavelengths": 4.43, "electronic_permittivity": 19.6, "refractive_index_at_589_nm": 6.03, "refractive_index_at_589_nm_by_polarisation": {"across c": 6.27, "along c": 5.58}, "birefringence_at_long_wavelengths": 0.209, "birefringence_at_589_nm": 0.695, "abbe_number": null, "onset_of_direct_absorption_at_1_per_μm_eV": 1.36, "onset_above_band_gap_eV": 0.16, "onset_of_direct_absorption_at_10_per_μm_eV": 1.75, "direct_absorption_at_589_nm_per_μm": 50, "efficiency_of_an_ideal_solar_cell_0.5_μm_thick_by_direct_absorption_percent": 28.6}, "ground_state": {"method": "r²SCAN+rVV10", "program": "dft", "energy_above_hull_meV_per_atom": 41, "magnetic_order": "none"}, "notes_on_the_results": {"notes": ["Spin–orbit coupling takes much of HSE06's gap, so this spectrum, which lacks it, may be far from the real one.", "Every transition is moved up by 0.20 eV, which makes the least direct gap 1.20 eV, as in HSE06. That is also its band gap.", "The transition across r²SCAN+rVV10's least direct gap, at Γ, is weak: its Kane energy 2|p|²/m is 0.29 eV, as a mean over polarisations (0.00 across c and 0.86 along c). The first transition at that point whose mean Kane energy is 1 eV or more lies 0.59 eV higher.", "The polarisations' onsets lie close together: their spread, from where one reaches 1 per μm to where all do, is 0.06 eV.", "Up to 8 eV, the mean ε₂, smoothed, has a peak of 43 at 2.6 eV.", "Light of 589 nm lies above the direct gap, so the index there is the real part of a complex one, which we haven't tested and which can change fast with the wavelength. The mean index doesn't rise from 656 nm to 486, where it is 6.74 and 5.52, so it has no Abbe number.", "Sunlight (AM1.5G) offers 40.2 mA/cm² above the band gap of 1.20 eV, of which a film 500 nm thick on a mirror, with no reflection at its front, absorbs 34.6. With only the radiative loss of a perfect absorber with that gap, a film's efficiency would be 28.6%.", "Spin–orbit coupling, which is left out, narrows the least direct gap by 1.02 eV, and may move the onsets by as much. A solar cell's efficiency could be far from this one.", "Spin–orbit coupling may invert these bands, which would make this spectrum's edge false.", "The remaining notes are on the crystal's structure and ground state.", "Another structure of this formula, one from the Materials Project in space group R3m, lies 40 meV per atom below the crystal."]}, "run_times": {"this_property": ["HSE06 single point with band energies (5 atoms, 100 k-points, bands at 6 k-points): 72 s on 16 vCPUs (AMD EPYC).", "r²SCAN+rVV10 single point with independent-particle optics, 2 runs (5 atoms, 338 k-points): 11 s (1 k-point for the optics, 9 empty bands) and 9.5 min (28 empty bands) on 4 vCPUs (AMD EPYC).", "Together these used 58 vCPU-minutes."]}}